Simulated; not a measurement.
{"about": "The threshold displacement energy is the least kinetic energy that one atom of a crystal has to be given for a defect to be left behind. It decides which ions and electrons damage the crystal in plasma etching, ion implantation and electron microscopy, and it depends strongly on the direction of the kick.", "case": "Sb, bonded to 4 Ga, in GaSb (zinc blende structure), kicked in one direction (random direction 3, along [0.32 −0.48 1], 26° from pointing at a bonded neighbour)", "series": ["Displacing Sb, bonded to 4 Ga, in GaSb (zinc blende structure), as the kick's direction (indexed in cubic axes) changes", "Displacing an atom X, bonded to 4 A, in crystals AX of the zinc blende structure, with the kick's direction fixed (random direction 3, along [0.32 −0.48 1], 26° from pointing at a bonded neighbour), as the crystal changes"], "method": "Born–Oppenheimer molecular dynamics in r²SCAN, in VASP (plane waves to 300 eV, the PAW files Ga, Sb, one mean-value k-point, no spin, and Gaussian smearing of 0.1 eV), in a cell of 144 atoms at the lattice constants of r²SCAN. One atom of the relaxed crystal is given the kick, and our own velocity Verlet integrator moves the atoms on VASP's forces. Friction on the half of the atoms that lie farthest from the kick stands in for the rest of the crystal. A trajectory ends once every atom is back on a site of its own element, though not necessarily its first one, or once the damage has stopped changing. What is left is then relaxed, and counts as damage if an atom is still out of place and the cell lies over 0.5 eV above the perfect one. The kick is raised in strides of 20%, or more while no atom gets far, and the first stride that leaves damage is halved. Where an atom first went over 1.8 bonds and came back, at under two thirds of the threshold, the kicks 9.5% on either side are tried too.", "limits": "The nuclei are classical and start at rest, with no thermal or zero-point motion, which would blur the threshold. The electrons stay in their lowest state without spin, so excited states and doping play no part. The cell as a whole is neutral, though a vacancy and an interstitial in it can take opposite charges. Damage counts as lasting if it's still there at the end, however small the barrier to its healing, so much of it may not survive at room temperature. A stronger kick doesn't always leave more damage, and a narrow window of damage can be missed between the kicks that were tried, or below them.", "tests_of_the_method": "The cell's size, the friction and the rules for ending a trajectory were tested without DFT, on 180 thresholds in eight classical models of Si, diamond, SiC, GaN, CdTe, quartz and MgO, against longer runs in cells of about 4,000 atoms with no friction, and with the damage relaxed in both. Of the thresholds for any damage, 60% were the same and 86% within 20%, but 8% differed by over a factor of 1.5, and those for a vacancy and an interstitial did about as well. In the same models a search in steps of 9.5% found a lower window of damage in a tenth of the cases, a median 30% lower. The PAW files' errors at short range are from two free atoms' energy in r²SCAN, in VASP at 400 eV, less that with all electrons, in PySCF. Of 24 relaxed vacancy–interstitial pairs that were drawn at random (in Al2O3, AlN, GaAs, Ge, MgO, Si3N4, SiC, SiGe, SiO2), and run for 0.5 ps at about 250 K, 24 lasted. ", "lab_check": "In tetrahedral semiconductors this method passed its check against measurements. It sets r²SCAN's least threshold for a vacancy and an interstitial, over 10 to 16 directions, against one study's least threshold for each atom, as measured by irradiation with electrons: Si in Si, 10.4 against 12.9 eV (−19%, Loferski and Rappaport, Phys. Rev. 111, 432 (1958)); Ge in Ge, 9.52 against 14.5 eV (−34%, Loferski and Rappaport, Phys. Rev. 111, 432 (1958)); C in diamond, 31.1 against 35 eV (−11%, Phys. Rev. B 14, 3690 (1976)); C in SiC (3C), 18 against 21 eV (−14%, Limoge, C. R. Physique 9, 370 (2008)); As in GaAs, 10.4 against 10 eV (+4%, Barry et al., IEEE Trans. Nucl. Sci. 37, 1726 (1990)); P in InP, 10.4 against 8 eV (+30%, Massarani and Bourgoin, Phys. Rev. B 34, 2470 (1986)); Ga in GaN, 23.7 against 19 eV (+25%, IEEE Trans. Nucl. Sci. (2002)). The median error is 19%, against a pass mark of 25%. Of the 13 pairs whose measured values differ by a factor of 1.5 or more, 11 are in the right order, against a mark of 80%, and the error in their log ratios is 32% of those ratios' size, against a mark of 50%. Our rule for an empty site was changed after InP's first results had been seen. That is 7 of the 14 atoms that were planned, and the rest were left out for their cost and their little use in chips. Indium in InP wasn't among them, as its two measurements disagree (3 to 4 eV, and 6.7), but our 10.4 eV is at least 55% over both, and with 6.7 the pairs' order would just miss its mark. Our damage may be among any element and has to last only a picosecond or less, whereas a measurement is put down to one element, and sees only defects that last far longer.", "crystal_in_r²SCAN": {"name": "GaSb (zinc blende structure)", "axes_in_which_directions_are_indexed_Å": {"a": [6.133, 0.0, 0.0], "b": [0.0, 6.133, 0.0], "c": [0.0, 0.0, 6.133]}, "volume_per_atom_Å³": 28.84, "masses_Da": {"Ga": 69.72, "Sb": 121.76}, "shortest_distance_between_the_supercell's_images_Å": 17.9, "the_struck_atom's_bonds_Å": {"Ga": [2.66, 2.66, 2.66, 2.66]}, "the_struck_atom's_Bader_charge": -0.31, "mean_Bader_charges": {"Ga": 0.31, "Sb": -0.31}}, "direction": {"name": "random direction 3, along [0.32 −0.48 1], 26° from pointing at a bonded neighbour", "unit_vector": [0.275, -0.418, 0.866], "atoms_near_its_line": [{"element": "Ga", "ahead_Å": 0.27, "aside_Å": 2.64}, {"element": "Ga", "ahead_Å": 2.39, "aside_Å": 1.16}, {"element": "Sb", "ahead_Å": 3.5, "aside_Å": 2.56}, {"element": "Sb", "ahead_Å": 3.94, "aside_Å": 1.82}]}, "threshold_displacement_energy_in_r²SCAN": {"for_any_lasting_damage": {"eV": 11.4, "between_eV": [10.9, 11.9]}, "for_a_vacancy_and_an_interstitial": {"eV": 11.4, "between_eV": [10.9, 11.9]}, "about": "Each is the middle of the two kicks that it lies between. The second needs an empty site: one that is left over when as many sites as possible are each given an atom of their own, within 0.8 of their shortest bond, or 0.65 for an atom of another element that has a nearer site. The second is usually sought up to three times the first, or 153 eV. The first also counts switched bonds and swapped atoms, if they cost over 0.5 eV. Either counts damage among any of the crystal's elements, and not only the struck one."}, "kicks_tried_in_r²SCAN": [{"kick_eV": 6.91, "outcome": "no damage: the crystal healed", "farthest_move_of_the_struck_atom_Å": 1.35, "most_kinetic_energy_of_another_atom_eV": 2.8, "fs": 415, "steps": 71, "drift_in_energy_as_percent_of_the_kick": 0.3}, {"kick_eV": 8.29, "outcome": "no damage: the crystal healed", "farthest_move_of_the_struck_atom_Å": 1.58, "most_kinetic_energy_of_another_atom_eV": 3.4, "fs": 468, "steps": 79, "drift_in_energy_as_percent_of_the_kick": 0.2}, {"kick_eV": 9.95, "outcome": "no damage: the crystal healed", "farthest_move_of_the_struck_atom_Å": 1.91, "most_kinetic_energy_of_another_atom_eV": 4.1, "fs": 569, "steps": 101, "drift_in_energy_as_percent_of_the_kick": 0.2}, {"kick_eV": 10.9, "outcome": "no damage: the crystal healed", "farthest_move_of_the_struck_atom_Å": 2.16, "most_kinetic_energy_of_another_atom_eV": 4.5, "fs": 804, "steps": 136, "drift_in_energy_as_percent_of_the_kick": -0.1}, {"kick_eV": 11.9, "outcome": "damage (empty sites: 1 Ga; atoms between sites or sharing one: 1 Ga)", "farthest_move_of_the_struck_atom_Å": 2.5, "most_kinetic_energy_of_another_atom_eV": 4.9, "stored_energy_eV": 4.07, "fs": 1551, "steps": 229, "drift_in_energy_as_percent_of_the_kick": -0.1}], "course_of_the_weakest_damaging_kick_in_r²SCAN": {"kick_eV": 11.9, "columns": ["fs", "the struck atom's distance from its site, Å", "its kinetic energy, eV", "the cell's potential energy, eV"], "rows": [[7.81, 0.34, 11.28, 0.61], [10.47, 0.45, 10.74, 1.13], [16.02, 0.67, 9.06, 2.64], [25.61, 0.99, 5.48, 4.72], [33.56, 1.19, 3.69, 4.36], [52.68, 1.55, 2.25, 4.51], [78.66, 1.91, 1.11, 6.05], [116.44, 2.27, 0.35, 8.27], [171.16, 2.49, 0.07, 9.5], [261.16, 2.29, 0.47, 9.15], [388.66, 1.97, 0.16, 8.37], [576.16, 1.35, 0.31, 7.66], [861.16, 0.45, 0.15, 6.99], [1288.66, 0.79, 0.15, 5.48]], "highest_potential_energy": {"eV": 9.5, "as_percent_of_the_kick": 80, "fs": 178.7, "the_struck_atom's_distance_from_its_site_Å": 2.5}, "most_kinetic_energy_of_another_atom": {"element": "Ga", "eV": 4.85, "fs": 46.5}, "closest_approaches_Å": {"Ga–Ga": 2.56, "Ga–Sb": 2.01, "Sb–Sb": 2.71}, "error_of_the_PAW_files_for_two_free_atoms_that_close_as_percent_of_the_kick": {"Ga–Sb": -0.7}}, "what_it_leaves_in_r²SCAN": {"kick_eV": 11.9, "the_struck_atom_ends": "on its own site, 0.3 Å from its start", "empty_sites": [{"element": "Ga", "from_the_struck_atom's_site_Å": 2.66}], "atoms_out_of_place": 1, "those_atoms": [{"atom": "another Ga (number 0)", "moved_Å": 5.19, "nearest_site": "Sb", "from_that_site_Å": 2.6, "from_the_nearest_empty_site_or_its_periodic_image_Å": 5.19, "neighbours_Å": [["Sb", 2.75], ["Sb", 2.75], ["Sb", 2.75], ["Sb", 2.8]]}], "atoms_that_took_a_like_atom's_site": 0, "stored_energy_eV": 4.07, "stored_as_percent_of_the_kick": 34}, "energies_by_method": {"about": "Single points in VASP, without spin, on the r²SCAN structures from the kick of 11.9 eV, each less the perfect cell's energy in the same method. They show how far the methods agree on the energies behind the threshold, and aren't thresholds themselves.", "potential_energy_of_its_highest_frame": {"r²SCAN": {"eV": 9.5}, "PBEsol": {"eV": 8.07, "percent_over_r²SCAN": -15.1}, "RPBE": {"eV": 8.28, "percent_over_r²SCAN": -12.9}, "HSE06": {"eV": 10.03, "percent_over_r²SCAN": 5.5}, "with_other_settings": {"r²SCAN on four k-points": {"eV": 9.42, "percent_over_r²SCAN": -0.9}}, "the_methods_agree_on_its_sign": true}, "energy_stored_in_the_relaxed_damage": {"r²SCAN": {"eV": 4.07}, "PBEsol": {"eV": 3.18, "percent_over_r²SCAN": -22.0}, "RPBE": {"eV": 3.14, "percent_over_r²SCAN": -22.8}, "HSE06": {"eV": 4.66, "percent_over_r²SCAN": 14.3}, "with_other_settings": {"r²SCAN on four k-points": {"eV": 4.0, "percent_over_r²SCAN": -1.7}}, "the_methods_agree_on_its_sign": true}, "spin": "In r²SCAN, a start from parallel moments on the atoms around the damage finds no lower state with spin."}, "projectiles_from_r²SCAN's_threshold_for_any_damage": {"about": "The least energy with which each could hand a free atom of this element 11.4 eV, in one head-on collision. These aren't a real ion's thresholds: it loses energy on its way in and pushes on several atoms at once, but in a compound can hand on more by way of another element's atom.", "ions_eV": {"H": 350.0, "He": 92.5, "B": 38.1, "F": 24.4, "Ar": 15.3, "As": 12.1, "Xe": 11.4}, "electron_keV": 442.0}, "structures": {"about": "Lengths are in Å, positions are Cartesian, and atoms are counted from 0.", "primitive_cell": {"symbols": ["Ga", "Sb"], "cell": [[0.0, 3.0667, 3.0667], [3.0667, 0.0, 3.0667], [3.0667, 3.0667, 0.0]], "positions": [[3.0667, 0.0, 3.0667], [1.5333, 1.5333, 1.5333]]}, "struck_atom_of_the_primitive_cell": 1, "supercell_in_primitive_vectors": [[-5, 2, 2], [-2, 5, -1], [2, 1, -5]], "struck_atom_of_the_supercell": {"number": 1, "starts_at": [16.867, -10.733, -1.533]}, "supercell_after_the_kick_of_11.9_eV": {"symbols": ["Ga", "Sb", "Ga", "Sb", "Ga", "Sb", "Ga", "Sb", "Ga", "Sb", "Ga", "Sb", "Ga", "Sb", "Ga", "Sb", "Ga", "Sb", "Ga", "Sb", "Ga", "Sb", "Ga", "Sb", "Ga", "Sb", "Ga", "Sb", "Ga", "Sb", "Ga", "Sb", "Ga", "Sb", "Ga", "Sb", "Ga", "Sb", "Ga", "Sb", "Ga", "Sb", "Ga", "Sb", "Ga", "Sb", "Ga", "Sb", "Ga", "Sb", "Ga", "Sb", "Ga", "Sb", "Ga", "Sb", "Ga", "Sb", "Ga", "Sb", "Ga", "Sb", "Ga", "Sb", "Ga", "Sb", "Ga", "Sb", "Ga", "Sb", "Ga", "Sb", "Ga", "Sb", "Ga", "Sb", "Ga", "Sb", "Ga", "Sb", "Ga", "Sb", "Ga", "Sb", "Ga", "Sb", "Ga", "Sb", "Ga", "Sb", "Ga", "Sb", "Ga", "Sb", "Ga", "Sb", "Ga", "Sb", "Ga", "Sb", "Ga", "Sb", "Ga", "Sb", "Ga", "Sb", "Ga", "Sb", "Ga", "Sb", "Ga", "Sb", "Ga", "Sb", "Ga", "Sb", "Ga", "Sb", "Ga", "Sb", "Ga", "Sb", "Ga", "Sb", "Ga", "Sb", "Ga", "Sb", "Ga", "Sb", "Ga", "Sb", "Ga", "Sb", "Ga", "Sb", "Ga", "Sb", "Ga", "Sb", "Ga", "Sb", "Ga", "Sb"], "cell": [[12.2667, -9.2, -9.2], [12.2667, -9.2, 9.2], [-12.2667, -9.2, 9.2]], "positions": [[21.37, -15.28, 3.0], [17.04, -10.88, -1.37], [18.24, -15.27, 3.0], [17.06, -13.59, 1.31], [18.39, -18.4, 6.13], [16.85, -16.87, 4.6], [21.43, -15.3, 6.19], [19.84, -13.71, 4.66], [18.4, -21.47, 9.2], [16.86, -19.94, 7.67], [12.32, -9.25, -3.01], [10.75, -7.67, -4.59], [12.29, -12.27, 0.01], [10.72, -10.75, -1.52], [15.41, -9.27, -0.04], [13.83, -7.67, -1.52], [12.27, -15.32, 3.07], [10.73, -13.79, 1.53], [15.4, -12.34, 2.98], [13.83, -10.74, 1.53], [12.25, -18.4, 6.13], [10.73, -16.85, 4.6], [15.32, -15.33, 6.13], [13.82, -13.79, 4.58], [18.28, -12.15, 6.2], [16.83, -10.7, 4.54], [12.31, -21.36, 9.1], [10.67, -19.9, 7.64], [15.34, -18.38, 9.2], [13.79, -16.87, 7.67], [18.4, -15.32, 9.21], [16.84, -13.79, 7.69], [12.32, -24.5, 12.24], [10.77, -22.92, 10.65], [9.2, -9.21, 0.01], [7.65, -7.68, -1.52], [6.13, -15.34, 3.07], [4.6, -13.8, 1.53], [9.2, -12.27, 3.06], [7.66, -10.73, 1.54], [12.28, -9.21, 3.06], [10.74, -7.68, 1.53], [6.07, -18.46, 6.2], [4.61, -16.88, 4.62], [9.19, -15.34, 6.15], [7.67, -13.81, 4.6], [12.28, -12.27, 6.12], [10.74, -10.74, 4.59], [15.33, -9.19, 6.12], [13.8, -7.65, 4.59], [9.1, -18.47, 9.27], [7.66, -16.89, 7.67], [12.24, -15.35, 9.2], [10.74, -13.8, 7.66], [15.31, -12.25, 9.22], [13.8, -10.72, 7.67], [9.11, -21.33, 12.19], [7.42, -20.12, 10.51], [12.26, -18.38, 12.26], [10.7, -16.89, 10.72], [3.08, -12.26, 3.06], [1.54, -10.71, 1.54], [6.14, -9.19, 3.07], [4.61, -7.65, 1.54], [9.2, -6.13, 3.07], [7.66, -4.59, 1.55], [3.08, -15.33, 6.14], [1.55, -13.78, 4.61], [6.13, -12.28, 6.12], [4.6, -10.72, 4.6], [9.2, -9.2, 6.11], [7.67, -7.65, 4.6], [6.13, -15.36, 9.2], [4.6, -13.8, 7.68], [9.2, -12.27, 9.2], [7.67, -10.75, 7.64], [12.26, -9.19, 9.19], [10.73, -7.66, 7.65], [6.22, -18.45, 12.19], [4.6, -16.89, 10.74], [9.2, -15.34, 12.26], [7.66, -13.81, 10.72], [12.28, -12.27, 12.29], [10.75, -10.74, 10.73], [9.2, -18.38, 15.33], [7.67, -16.88, 13.78], [3.08, -6.11, 3.08], [1.52, -4.6, 1.54], [6.14, -3.06, 3.1], [4.6, -1.53, 1.55], [-0.02, -12.25, 6.12], [-1.55, -10.71, 4.58], [3.05, -9.19, 6.12], [1.53, -7.65, 4.59], [6.22, -6.08, 6.19], [4.62, -4.6, 4.63], [0.0, -15.35, 9.21], [-1.52, -13.78, 7.69], [3.03, -12.28, 9.19], [1.52, -10.72, 7.66], [6.01, -9.27, 9.08], [4.56, -7.62, 7.62], [9.11, -6.07, 9.05], [7.43, -4.4, 7.85], [3.07, -15.34, 12.25], [1.51, -13.8, 10.74], [6.13, -12.28, 12.25], [4.56, -10.75, 10.73], [9.16, -9.25, 12.23], [7.56, -7.73, 10.64], [6.14, -15.34, 15.32], [4.6, -13.8, 13.79], [9.2, -12.28, 15.33], [7.65, -10.75, 13.8], [6.13, -18.38, 18.42], [4.61, -16.87, 16.85], [3.07, 0.01, 3.08], [1.55, 1.53, 1.52], [0.01, -6.12, 6.14], [-1.53, -4.6, 4.6], [3.15, -3.04, 6.21], [1.57, -1.54, 4.62], [-3.07, -12.25, 9.22], [-4.6, -10.71, 7.68], [0.01, -9.18, 9.21], [-1.52, -7.66, 7.67], [3.13, -6.06, 9.27], [1.56, -4.6, 7.68], [-0.03, -12.27, 12.28], [-1.53, -10.72, 10.74], [3.04, -9.19, 12.27], [1.55, -7.63, 10.73], [-0.01, -15.32, 15.31], [-1.57, -13.79, 13.82], [3.07, -12.26, 15.32], [1.52, -10.74, 13.8], [3.08, -15.33, 18.38], [1.54, -13.8, 16.85], [-3.07, -6.13, 9.2], [-4.6, -4.6, 7.67], [-3.07, -9.2, 12.29], [-4.59, -7.66, 10.74], [-3.16, -12.33, 15.4], [-4.6, -10.73, 13.83]]}}, "run_times": ["r²SCAN relaxation of the crystal's own cell in VASP (2 atoms): 38 s on 16 vCPUs (AMD EPYC).", "r²SCAN relaxation in VASP (144 atoms): 487 s on 32 vCPUs (AMD EPYC).", "a leg of a r²SCAN trajectory in VASP, 9 runs (144 atoms): 942 to 3,698 s each on 32 vCPUs (AMD EPYC, Intel Xeon).", "r²SCAN relaxation after a trajectory, in VASP (144 atoms): 441 s on 32 vCPUs (AMD EPYC).", "single points in VASP (r²SCAN, PBEsol, RPBE), 3 runs (144 atoms): 171 to 223 s each on 32 vCPUs (AMD EPYC, Intel Xeon).", "single point in VASP (r²SCAN), 4 runs (144 atoms): 208 to 566 s each on 32 vCPUs (AMD EPYC, Intel Xeon).", "single points in VASP (r²SCAN, HSE06), 3 runs (144 atoms): 1,754 to 4,070 s each on 32 vCPUs (AMD EPYC, Intel Xeon).", "r²SCAN single point in VASP, with Bader's charges by critic2 (144 atoms): 167 s on 32 vCPUs (Intel Xeon)."]}